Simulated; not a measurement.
{"formula": "MnInAlS4", "space_group": "I-4", "property": "electric field gradients and quadrupole couplings", "method": {"name": "r²SCAN", "program": "dft", "known_error": "In our tests on 74 crystals, none a known magnet or with a U, 83 quadrupole couplings lay typically 10% from the measured ones, but small ones can be far off, and in four salts with nearly degenerate d orbitals Fe's Mössbauer splittings were mostly 1.6 to 3 times too large."}, "notes": ["The gradients are for atoms at rest. Vzz is the tensor's principal value of largest size. A coupling is the size of eQVzz/h, for the isotope's tabulated quadrupole moment Q (Stone, IAEA, INDC(NDS)-0833, 2021).", "Spin–orbit coupling is left out, which can move the gradients at and beside In. In our tests it moved some heavy elements' by next to nothing, and Bi's in Bi₂Se₃ by over half.", "The gradients are those of the magnetic state, whose order, uneven filling of the orbitals or slight distortion can give a site a gradient or an asymmetry that the structure's symmetry forbids. Where it makes a site's atoms differ, the largest is given. An NQR line leaves out the hyperfine field of that order, which would split it.", "The remaining notes are on the crystal's structure and ground state.", "r²SCAN can choose the wrong magnetic order, or give one to a crystal that really has none."], "caution": "Some of these results are doubtful; see the notes after them.", "values": {"sites": {"Mn": {"Vzz_1e21_V_per_m2": 2.12, "asymmetry": 0.0, "isotope": "55Mn", "quadrupole_coupling_size_MHz": 16.9, "highest_NQR_line_MHz": 5.07}, "In": {"Vzz_1e21_V_per_m2": -2.05, "asymmetry": 0.01, "isotope": "115In", "quadrupole_coupling_size_MHz": 38.3, "highest_NQR_line_MHz": 6.38}, "Al": {"Vzz_1e21_V_per_m2": -0.05, "asymmetry": 0.09, "Vzz_axis": "along c", "isotope": "27Al", "quadrupole_coupling_size_MHz": 0.179, "highest_NQR_line_MHz": 0.053}, "S": {"Vzz_1e21_V_per_m2": -7.95, "asymmetry": 0.84, "isotope": "33S", "quadrupole_coupling_size_MHz": 13.3, "highest_NQR_line_MHz": 7.42}}}, "structure": {"cell": {"a": 5.441, "c": 10.973}, "sites": [["Mn", "2a", 0, 0, 0], ["In", "2c", 0, 0.5, 0.25], ["Al", "2b", 0, 0, 0.5], ["S", "8g", 0.223, 0.2518, 0.6218]], "relaxed_in": "r²SCAN", "starting_structure": "a calculated one, made by putting other elements into a structure from the Materials Project or the Crystallography Open Database and relaxing it with the learned potential PET-OMat"}, "ground_state": {"method": "r²SCAN", "program": "dft", "energy_above_hull_meV_per_atom": 24, "magnetic_order": "antiferromagnetic"}, "notes_on_the_results": {"notes": ["By Löwdin's projections, Al's p orbital along the axis of Vzz holds 0.52 electrons, and the two across it 0.55 each on average. These counts move charge from anions to cations, so they compare only between sites with like neighbours, and to about 0.03 electron. In our tests an imbalance of under 0.2 electron followed the gradient poorly.", "Where the asymmetry is near 1, Vzz's sign and axis say little.", "The remaining notes are on the crystal's structure and ground state.", "Without a U, the gap in r²SCAN of a compound with moments on an open d shell can be several times too narrow."]}, "run_times": {"this_property": ["r²SCAN single point with electric field gradients (14 atoms, 128 k-points, spin-polarised): 40 s on 16 vCPUs (AMD EPYC).", "r²SCAN single point (14 atoms, 128 k-points, spin-polarised): 56 s on 16 vCPUs (AMD EPYC).", "Together these used 26 vCPU-minutes."]}}